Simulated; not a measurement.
{"formula": "Li2Zr2Ir2SnGe", "space_group": "P-4m2", "property": "band gap", "method": {"name": "HSE06, without phonons or spin–orbit coupling, but for the values that name the coupling", "program": "dft", "known_error": "In our tests on nine compounds of Pd, Pt or Ir without moments, none an oxide, fluoride or chloride, HSE06 missed the measured gap by 0.3 eV on average, either way."}, "notes": ["In our tests on eight semiconductors of Ru or Ir, HSE06's gaps were 0.3 eV wider than measured on average, and r²SCAN's were the nearer in six.", "HSE06's band edges were sought on its k-mesh, at points where the ground state's bands lie at or near their edges, and where its own levels pointed to a narrower gap. So a place that symmetry doesn't fix is usually taken from those bands, and is only rough.", "The change that spin–orbit coupling makes to the gap is from HSE06 made self-consistent with it.", "Coordinates of k are in the reciprocal axes of the conventional cell."], "structure": {"cell": {"a": 4.491, "c": 6.372}, "sites": [["Li", "2g", 0, 0.5, 0.2659], ["Zr", "1a", 0, 0, 0], ["Zr", "1c", 0.5, 0.5, 0.5], ["Ir", "2g", 0, 0.5, 0.7419], ["Sn", "1b", 0.5, 0.5, 0], ["Ge", "1d", 0, 0, 0.5]], "relaxed_in": "r²SCAN", "starting_structure": "a calculated one from the Open Quantum Materials Database"}, "values": {"band_gap_eV": 2.06, "gap_type": "indirect", "valence_top_at": "R", "conduction_bottom_at": "Z", "least_direct_gap_eV": 2.52, "least_direct_gap_at": "near k = (0.3, 0, 0)", "band_gap_with_spin_orbit_eV": 2.06, "least_direct_gap_with_spin_orbit_eV": 2.42}, "ground_state": {"method": "r²SCAN", "program": "dft", "energy_above_hull_meV_per_atom": 0, "band_gap_eV": 1.74, "band_gap_with_spin_orbit_eV": 1.74, "magnetic_order": "none"}, "run_times": {"this_property": ["HSE06 single point with band energies, 2 runs (8 atoms): 11 s (32 k-points, bands at 1 k-point) and 21 s (64 k-points, bands at 4 k-points) on 16 vCPUs (Intel Xeon).", "HSE06+SOC single point with band energies (8 atoms, 32 k-points, bands at 1 k-point): 57 s on 16 vCPUs (Intel Xeon).", "Together these used 24 vCPU-minutes."]}}